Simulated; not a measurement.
{"material": "LuB₂ on c-BN(110)", "family": "contacts to nitride semiconductors", "design": {"semiconductor": "c-BN", "face": "(110)", "contact": "LuB2"}, "name": "LuB₂ on c-BN(110)", "semiconductor": "c-BN", "semiconductor_face": "(110)", "contact": "LuB2", "contact_structure": "relaxed from COD 1510749", "contact_space_group": "P6/mmm", "spin": "none, so any magnetic order is left out", "terminating_element": null, "segregated_element": null, "method": "Periodic cells of alternating semiconductor and contact, each with two interfaces and its own orientation of the contact, which takes the strain. The learned potential PET-MAD chose each cell's endings and arrangement. Our DFT code then relaxed all but the semiconductor's middle in r²SCAN (PAW, 480 eV). A barrier joins r²SCAN's Fermi level to the bulk's HSE06 band edges through the electrostatic potential in that middle, with spin–orbit coupling in the valence edge. It and the interface energy are means of the cell's two interfaces. The interface energy is against the bulk semiconductor and the strained contact, whose strain energy is the learned potential's, at the chemical potentials given, which are in the middle of any range that is left free, and against the pure element for any added atoms. That with no reservoir has each cell at the potentials that favour it least, of those that the two crystals allow. A relaxation has settled once its forces are under 0.12 eV/Å and the next step promises under 0.03 eV, or once they are under 0.35 eV/Å and two steps have gained under 0.03 eV.", "check_against_measurements": {"summary": "This method failed its comparison with measurements on such contacts. Against published electron barriers of 13 contacts on GaN and AlN, it was 1.16 eV off (root mean square), though studies of n-type and p-type layers differ by more than that among themselves. Within one study, the difference between two contacts was 1.00 eV off, which is worse than the 0.42 eV of predicting none. AlGaN₂, BN, most compounds and interface energies are unchecked. That comparison came before the search was made to favour stoichiometric faces, and a rerun of most of its cases was still worse than predicting none. The calculated gaps of GaN and AlN are 3.15 and 5.61 eV, against a measured 3.43 (Liu et al., MRS Proceedings) and 6.02 (Physical Review B 82, 075208, 2010). So these values are this method's, and aren't known to be a real contact's.", "properties": {}}, "known_limit": "Where our DFT code holds a lanthanide's 4f shell in the core, it uses pslibrary's PAW files with an added f projector. That projector was set by agreement with VASP, so a repeat in VASP isn't wholly independent.", "notes": ["with one cell, the barrier is that of the arrangement found, and another search could give a different one", "the 4f electrons of Lu are held in the core, as for a trivalent atom", "every interface is clean and at 0 K; the search lets the outer 3 to 4 Å of each crystal mix, which for a reactive metal can take up most or all of the contact, as that may be only 11 Å thick", "the search is short and can miss the lowest arrangement, and the barriers have no image lowering or band bending", "the k-mesh is shifted to leave out the zone's centre, so states at a band's very edge aren't sampled; a negative barrier means that the Fermi level lies in the band, and its size is rough", "VASP supplied the band edges' small steps from the k-mesh to the true extrema, and the spin–orbit shift", "in choosing the cells, any more or less N than a stoichiometric face has was priced at whichever end of the semiconductor's range of chemical potentials favours it least"], "electron_barrier_eV": 2.65, "hole_barrier_eV": 3.13, "hse06_band_gap_eV": 5.78, "interface_energy_J_per_m2": 4.4, "interface_energy_with_no_reservoir_J_per_m2": 4.4, "values_are": "means over the cells", "cells_without_a_result": 0, "barrier_standard_error_eV": 0.56, "barrier_standard_error_is": "from the difference between a cell's two interfaces", "chemical_potentials_against_the_elements_eV": {"B": -0.59, "N": -2.05, "Lu": -1.19}, "cells": [{"contact_face": "(10-11)", "contact_strains_percent": [-3.2, -4.7], "area_angstrom2": 55.4, "formula": "B138Lu24N90", "electron_barrier_eV": 2.65, "hole_barrier_eV": 3.13, "interface_energy_J_per_m2": 4.4, "rough_electron_barriers_at_the_semiconductors_upper_and_lower_faces_from_the_field_in_its_middle_eV": [3.21, 2.1], "k_mesh": [4, 4, 1], "largest_force_eV_per_angstrom": 0.232, "relaxation_settled": true, "thickest_mixed_layer_angstrom": 0.0, "contact_atoms": 72, "contact_atoms_over_3.6_angstrom_from_the_semiconductors": 48, "structure_from_the_learned_potential": {"lattice_angstrom": [[5.11, 3.613, 0.0], [-5.11, 7.227, 0.0], [3.263, 0.607, 33.57]], "species": ["B", "B", "B", "B", "Lu", "Lu", "Lu", "Lu", "B", "B", "B", "B", "B", "B", "B", "B", "B", "Lu", "Lu", "Lu", "Lu", "B", "B", "B", "N", "B", "B", "N", "N", "N", "N", "N", "B", "B", "B", "B", "N", "B", "N", "N", "B", "B", "N", "N", "N", "B", "B", "B", "B", "N", "N", "N", "N", "N", "N", "B", "B", "B", "B", "B", "N", "B", "N", "B", "B", "B", "N", "N", "N", "B", "N", "B", "B", "N", "B", "N", "N", "N", "B", "B", "N", "N", "B", "B", "N", "N", "N", "N", "N", "N", "B", "B", "B", "B", "B", "B", "N", "N", "N", "N", "N", "N", "B", "B", "B", "B", "B", "B", "N", "N", "N", "N", "N", "N", "B", "B", "B", "B", "B", "B", "N", "N", "N", "N", "N", "N", "B", "B", "B", "B", "B", "B", "N", "N", "N", "N", "N", "N", "B", "B", "B", "B", "B", "B", "N", "N", "N", "N", "N", "N", "B", "B", "B", "B", "B", "B", "N", "B", "N", "B", "N", "N", "B", "B", "N", "N", "B", "B", "B", "B", "N", "N", "B", "N", "N", "N", "B", "B", "N", "B", "N", "B", "B", "B", "N", "B", "B", "N", "N", "B", "N", "N", "B", "B", "B", "N", "N", "N", "N", "N", "B", "B", "N", "B", "B", "Lu", "B", "B", "Lu", "Lu", "Lu", "B", "B", "B", "B", "B", "B", "B", "B", "B", "Lu", "Lu", "Lu", "Lu", "B", "B", "B", "B", "B", "B", "B", "B", "Lu", "Lu", "Lu", "Lu", "B", "B", "B", "B", "B", "B", "B", "B", "Lu", "Lu", "Lu", "Lu", "B", "B", "B", "B"], "cartesian_positions_angstrom": [[-3.009, 5.42, -14.5], [-0.457, 7.235, -14.49], [0.812, 2.722, -14.458], [3.361, 4.524, -14.431], [-4.457, 7.466, -14.191], [-0.619, 4.756, -14.133], [-1.896, 9.26, -14.095], [1.931, 6.545, -14.06], [0.523, 8.568, -13.792], [-2.044, 6.762, -13.767], [-0.77, 2.252, -13.731], [1.773, 4.05, -13.687], [-0.085, 9.46, -12.388], [-1.389, 3.167, -12.327], [-2.699, 7.698, -12.312], [1.108, 4.95, -12.235], [-4.29, 7.222, -11.803], [-2.823, 5.244, -11.803], [0.969, 2.493, -11.722], [-0.284, 6.969, -11.678], [3.521, 4.176, -11.674], [-1.574, 8.871, -11.625], [-0.528, 4.502, -11.605], [2.259, 6.258, -11.53], [2.545, 5.83, -10.027], [-1.301, 9.112, -9.793], [-1.212, 5.389, -9.655], [-2.526, 6.184, -9.604], [2.491, 2.705, -9.576], [0.007, 9.917, -9.55], [0.051, 6.259, -9.546], [0.001, 2.576, -9.539], [1.266, 5.465, -9.412], [-1.272, 1.865, -9.402], [-3.835, 5.596, -9.348], [1.284, 1.931, -9.267], [-1.281, 8.086, -8.388], [-2.518, 7.183, -8.362], [-1.273, 4.431, -8.365], [1.283, 8.073, -8.33], [-0.021, 7.197, -8.324], [5.113, 3.563, -8.301], [-3.815, 8.057, -8.301], [1.27, 4.476, -8.3], [3.818, 4.47, -8.297], [2.543, 3.581, -8.289], [-0.009, 3.572, -8.286], [-2.548, 3.748, -8.095], [-1.281, 8.993, -7.051], [2.554, 6.304, -7.039], [-2.539, 6.29, -7.038], [-0.006, 6.309, -7.023], [2.551, 2.675, -7.026], [-0.004, 9.904, -7.014], [0.001, 2.676, -7.014], [-1.265, 5.414, -7.002], [1.256, 5.411, -6.989], [3.841, 5.391, -6.989], [1.286, 1.772, -6.97], [-3.831, 5.43, -6.966], [-1.273, 8.098, -5.761], [-2.548, 7.208, -5.743], [-1.278, 4.504, -5.747], [-0.001, 3.596, -5.733], [0.003, 7.21, -5.732], [2.551, 3.585, -5.739], [-3.831, 8.101, -5.731], [1.275, 4.5, -5.746], [1.283, 8.12, -5.735], [-0.004, -0.022, -5.73], [3.823, 4.493, -5.74], [-2.553, 3.616, -5.707], [-1.279, 9.022, -4.469], [-0.002, 2.706, -4.469], [-1.276, 5.419, -4.452], [0.002, 6.314, -4.466], [-2.554, 6.317, -4.471], [2.557, 6.316, -4.471], [1.279, 5.412, -4.458], [1.277, 1.802, -4.452], [2.555, 2.701, -4.469], [-0.006, 9.929, -4.466], [-3.836, 5.424, -4.447], [-1.273, 1.798, -4.457], [1.278, 8.13, -3.194], [1.278, 0.903, -3.194], [3.832, 4.517, -3.194], [-1.278, 4.517, -3.194], [-1.278, 8.13, -3.194], [1.278, 4.517, -3.194], [-2.555, 7.227, -3.194], [2.555, 3.613, -3.194], [0.0, 3.613, -3.194], [0.0, 7.227, -3.194], [-5.11, 7.227, -3.194], [-2.555, 3.613, -3.194], [-2.555, 6.323, -1.916], [2.555, 2.71, -1.916], [0.0, 2.71, -1.916], [0.0, 6.323, -1.916], [0.0, 9.936, -1.916], [2.555, 6.323, -1.916], [-1.278, 9.033, -1.916], [-1.278, 1.807, -1.916], [1.278, 5.42, -1.916], [-3.832, 5.42, -1.916], [1.278, 1.807, -1.916], [-1.278, 5.42, -1.916], [-1.278, 8.13, -0.639], [3.832, 4.517, -0.639], [1.278, 4.517, -0.639], [1.278, 8.13, -0.639], [1.278, 0.903, -0.639], [-1.278, 4.517, -0.639], [-5.11, 7.227, -0.639], [0.0, 3.613, -0.639], [-2.555, 3.613, -0.639], [-2.555, 7.227, -0.639], [2.555, 3.613, -0.639], [0.0, 7.227, -0.639], [0.0, 9.936, 0.639], [0.0, 2.71, 0.639], [2.555, 6.323, 0.639], [-2.555, 6.323, 0.639], [2.555, 2.71, 0.639], [0.0, 6.323, 0.639], [1.278, 1.807, 0.639], [1.278, 5.42, 0.639], [-1.278, 5.42, 0.639], [-1.278, 9.033, 0.639], [-1.278, 1.807, 0.639], [-3.832, 5.42, 0.639], [1.278, 0.903, 1.916], [1.278, 4.517, 1.916], [-1.278, 4.517, 1.916], [-1.278, 8.13, 1.916], [3.832, 4.517, 1.916], [1.278, 8.13, 1.916], [2.555, 3.613, 1.916], [-2.555, 3.613, 1.916], [0.0, 7.227, 1.916], [-5.11, 7.227, 1.916], [0.0, 3.613, 1.916], [-2.555, 7.227, 1.916], [2.555, 2.71, 3.194], [2.555, 6.323, 3.194], [0.0, 6.323, 3.194], [0.0, 9.936, 3.194], [0.0, 2.71, 3.194], [-2.555, 6.323, 3.194], [-1.278, 1.807, 3.194], [-1.278, 5.42, 3.194], [-3.832, 5.42, 3.194], [1.278, 1.807, 3.194], [1.278, 5.42, 3.194], [-1.278, 9.033, 3.194], [1.275, 8.129, 4.453], [-2.566, 3.607, 4.449], [-1.283, 4.503, 4.455], [0.0, 7.233, 4.452], [1.269, 4.498, 4.466], [1.278, 0.903, 4.47], [-0.008, 3.603, 4.461], [-2.553, 7.224, 4.465], [-1.278, 8.13, 4.477], [3.836, 4.509, 4.48], [2.562, 3.605, 4.467], [0.003, -0.009, 4.477], [-1.285, 5.427, 5.675], [1.269, 5.417, 5.691], [2.547, 6.293, 5.71], [-0.013, 6.302, 5.721], [1.287, 1.81, 5.72], [-2.551, 6.327, 5.743], [2.566, 2.706, 5.756], [0.002, 9.942, 5.761], [3.809, 5.398, 5.763], [-1.256, 9.037, 5.761], [-0.012, 2.688, 5.776], [1.271, 9.015, 5.776], [1.263, 8.06, 6.938], [0.024, 7.284, 6.984], [2.488, 7.248, 6.976], [-0.027, 3.624, 7.002], [-1.292, 4.465, 6.997], [-2.514, 7.26, 7.029], [2.581, 3.602, 7.05], [1.281, 0.909, 7.038], [1.26, 4.452, 7.054], [0.002, 0.004, 7.062], [-1.239, 8.142, 7.065], [3.822, 4.519, 7.084], [-1.283, 5.583, 7.946], [1.256, 5.546, 8.043], [1.293, 1.958, 8.099], [2.459, 6.334, 8.221], [-2.469, 6.328, 8.243], [-0.004, 6.217, 8.269], [2.557, 2.639, 8.278], [0.021, 10.052, 8.343], [3.686, 5.462, 8.397], [-1.193, 9.056, 8.428], [-0.004, 2.626, 8.533], [-3.762, 6.055, 8.854], [0.034, 3.427, 10.026], [1.278, 7.238, 10.149], [2.852, 5.222, 10.222], [-1.161, 8.144, 10.257], [0.039, 0.82, 10.338], [-1.297, 5.582, 10.386], [2.601, 2.762, 10.488], [-3.699, 6.042, 10.525], [1.171, 4.732, 10.72], [-1.433, 2.992, 10.893], [-2.708, 7.52, 11.005], [-0.149, 9.276, 11.129], [0.515, 5.667, 12.27], [-2.041, 3.856, 12.347], [-3.34, 8.383, 12.429], [-0.776, 10.189, 12.471], [0.352, 3.168, 12.697], [2.912, 4.981, 12.742], [-0.918, 7.678, 12.754], [-3.468, 5.876, 12.827], [-1.07, 5.191, 13.056], [1.488, 6.99, 13.063], [0.194, 0.688, 13.162], [2.741, 2.499, 13.166], [0.841, 7.884, 14.62], [-1.695, 6.094, 14.623], [-0.432, 1.584, 14.624], [2.114, 3.381, 14.626], [-3.143, 8.12, 15.004], [-0.592, 9.926, 15.01], [0.69, 5.405, 14.962], [-1.864, 3.604, 14.965], [-3.295, 5.62, 15.366], [-0.737, 7.426, 15.364], [0.531, 2.919, 15.361], [3.087, 4.727, 15.362], [-3.925, 6.512, 16.856], [-1.368, 8.315, 16.856], [-0.09, 3.801, 16.852], [2.466, 5.604, 16.843], [2.307, 3.112, 17.233], [-0.244, 1.313, 17.234], [1.04, 7.629, 17.216], [-1.522, 5.821, 17.212], [-2.97, 7.846, 17.6], [-0.393, 9.668, 17.594], [0.878, 5.135, 17.585], [-1.672, 3.337, 17.588]]}, "structure_relaxed_in_r2scan": {"lattice_angstrom": [[5.11, 3.613, 0.0], [-5.11, 7.227, 0.0], [3.212, 0.46, 33.684]], "species": ["B", "B", "B", "B", "Lu", "Lu", "Lu", "Lu", "B", "B", "B", "B", "B", "B", "B", "B", "B", "Lu", "Lu", "Lu", "Lu", "B", "B", "B", "N", "B", "B", "N", "N", "N", "N", "N", "B", "B", "B", "B", "N", "B", "N", "N", "B", "B", "N", "N", "N", "B", "B", "B", "B", "N", "N", "N", "N", "N", "N", "B", "B", "B", "B", "B", "N", "B", "N", "B", "B", "B", "N", "N", "N", "B", "N", "B", "B", "N", "B", "N", "N", "N", "B", "B", "N", "N", "B", "B", "N", "N", "N", "N", "N", "N", "B", "B", "B", "B", "B", "B", "N", "N", "N", "N", "N", "N", "B", "B", "B", "B", "B", "B", "N", "N", "N", "N", "N", "N", "B", "B", "B", "B", "B", "B", "N", "N", "N", "N", "N", "N", "B", "B", "B", "B", "B", "B", "N", "N", "N", "N", "N", "N", "B", "B", "B", "B", "B", "B", "N", "N", "N", "N", "N", "N", "B", "B", "B", "B", "B", "B", "N", "B", "N", "B", "N", "N", "B", "B", "N", "N", "B", "B", "B", "B", "N", "N", "B", "N", "N", "N", "B", "B", "N", "B", "N", "B", "B", "B", "N", "B", "B", "N", "N", "B", "N", "N", "B", "B", "B", "N", "N", "N", "N", "N", "B", "B", "N", "B", "B", "Lu", "B", "B", "Lu", "Lu", "Lu", "B", "B", "B", "B", "B", "B", "B", "B", "B", "Lu", "Lu", "Lu", "Lu", "B", "B", "B", "B", "B", "B", "B", "B", "Lu", "Lu", "Lu", "Lu", "B", "B", "B", "B", "B", "B", "B", "B", "Lu", "Lu", "Lu", "Lu", "B", "B", "B", "B"], "cartesian_positions_angstrom": [[-2.972, 5.588, -14.529], [-0.415, 7.389, -14.508], [0.847, 2.884, -14.488], [3.396, 4.692, -14.46], [-4.424, 7.622, -14.216], [-0.576, 4.91, -14.122], [-1.864, 9.427, -14.093], [1.963, 6.705, -14.037], [0.559, 8.729, -13.801], [-1.99, 6.909, -13.774], [-0.733, 2.404, -13.749], [1.818, 4.203, -13.69], [-0.026, 9.583, -12.383], [-1.324, 3.285, -12.332], [-2.654, 7.846, -12.352], [1.157, 5.09, -12.224], [-4.226, 7.364, -11.842], [-2.75, 5.391, -11.803], [1.035, 2.623, -11.714], [-0.218, 7.114, -11.645], [3.581, 4.307, -11.644], [-1.54, 9.013, -11.636], [-0.477, 4.617, -11.582], [2.292, 6.412, -11.504], [2.555, 5.933, -9.992], [-1.299, 9.164, -9.764], [-1.209, 5.442, -9.677], [-2.54, 6.232, -9.622], [2.466, 2.711, -9.584], [-0.028, 9.977, -9.53], [0.053, 6.301, -9.526], [-0.011, 2.612, -9.54], [1.253, 5.48, -9.456], [-1.294, 1.934, -9.364], [-3.867, 5.589, -9.454], [1.264, 1.943, -9.28], [-1.279, 8.107, -8.379], [-2.524, 7.203, -8.389], [-1.279, 4.472, -8.354], [1.282, 8.116, -8.329], [-0.014, 7.227, -8.338], [5.095, 3.608, -8.313], [-3.82, 8.093, -8.29], [1.261, 4.504, -8.308], [3.794, 4.518, -8.279], [2.525, 3.606, -8.315], [-0.018, 3.607, -8.309], [-2.553, 3.747, -8.148], [-1.283, 9.008, -7.071], [2.544, 6.326, -7.035], [-2.549, 6.307, -7.041], [-0.005, 6.318, -7.018], [2.549, 2.697, -7.027], [-0.011, 9.929, -7.016], [-0.004, 2.695, -7.014], [-1.275, 5.428, -7.025], [1.251, 5.42, -7.013], [3.83, 5.413, -6.991], [1.285, 1.791, -6.988], [-3.838, 5.439, -7.004], [-1.28, 8.119, -5.759], [-2.551, 7.218, -5.761], [-1.28, 4.509, -5.751], [-0.002, 3.605, -5.744], [-0.008, 7.223, -5.749], [2.552, 3.601, -5.751], [-3.833, 8.116, -5.739], [1.275, 4.513, -5.748], [1.277, 8.129, -5.744], [-0.007, -0.01, -5.743], [3.822, 4.512, -5.737], [-2.56, 3.623, -5.722], [-1.279, 9.028, -4.475], [-0.0, 2.707, -4.468], [-1.278, 5.418, -4.467], [-0.005, 6.322, -4.47], [-2.553, 6.319, -4.476], [2.556, 6.317, -4.471], [1.272, 5.419, -4.467], [1.278, 1.801, -4.464], [2.553, 2.706, -4.474], [-0.004, 9.934, -4.469], [-3.836, 5.422, -4.464], [-1.275, 1.801, -4.463], [1.278, 8.13, -3.194], [1.278, 0.903, -3.194], [3.832, 4.517, -3.194], [-1.278, 4.517, -3.194], [-1.278, 8.13, -3.194], [1.278, 4.517, -3.194], [-2.555, 7.227, -3.194], [2.555, 3.613, -3.194], [0.0, 3.613, -3.194], [0.0, 7.227, -3.194], [-5.11, 7.227, -3.194], [-2.555, 3.613, -3.194], [-2.555, 6.323, -1.916], [2.555, 2.71, -1.916], [0.0, 2.71, -1.916], [0.0, 6.323, -1.916], [0.0, 9.936, -1.916], [2.555, 6.323, -1.916], [-1.278, 9.033, -1.916], [-1.278, 1.807, -1.916], [1.278, 5.42, -1.916], [-3.832, 5.42, -1.916], [1.278, 1.807, -1.916], [-1.278, 5.42, -1.916], [-1.278, 8.13, -0.639], [3.832, 4.517, -0.639], [1.278, 4.517, -0.639], [1.278, 8.13, -0.639], [1.278, 0.903, -0.639], [-1.278, 4.517, -0.639], [-5.11, 7.227, -0.639], [0.0, 3.613, -0.639], [-2.555, 3.613, -0.639], [-2.555, 7.227, -0.639], [2.555, 3.613, -0.639], [0.0, 7.227, -0.639], [0.0, 9.936, 0.639], [0.0, 2.71, 0.639], [2.555, 6.323, 0.639], [-2.555, 6.323, 0.639], [2.555, 2.71, 0.639], [0.0, 6.323, 0.639], [1.278, 1.807, 0.639], [1.278, 5.42, 0.639], [-1.278, 5.42, 0.639], [-1.278, 9.033, 0.639], [-1.278, 1.807, 0.639], [-3.832, 5.42, 0.639], [1.278, 0.903, 1.916], [1.278, 4.517, 1.916], [-1.278, 4.517, 1.916], [-1.278, 8.13, 1.916], [3.832, 4.517, 1.916], [1.278, 8.13, 1.916], [2.555, 3.613, 1.916], [-2.555, 3.613, 1.916], [0.0, 7.227, 1.916], [-5.11, 7.227, 1.916], [0.0, 3.613, 1.916], [-2.555, 7.227, 1.916], [2.555, 2.71, 3.194], [2.555, 6.323, 3.194], [0.0, 6.323, 3.194], [0.0, 9.936, 3.194], [0.0, 2.71, 3.194], [-2.555, 6.323, 3.194], [-1.278, 1.807, 3.194], [-1.278, 5.42, 3.194], [-3.832, 5.42, 3.194], [1.278, 1.807, 3.194], [1.278, 5.42, 3.194], [-1.278, 9.033, 3.194], [1.277, 8.137, 4.453], [-2.566, 3.616, 4.463], [-1.276, 4.509, 4.461], [0.006, 7.238, 4.464], [1.275, 4.504, 4.466], [1.28, 0.911, 4.473], [-0.002, 3.612, 4.472], [-2.552, 7.233, 4.473], [-1.273, 8.133, 4.473], [3.835, 4.516, 4.477], [2.566, 3.611, 4.476], [0.001, 0.003, 4.483], [-1.278, 5.442, 5.684], [1.277, 5.429, 5.703], [2.551, 6.313, 5.722], [-0.004, 6.311, 5.721], [1.292, 1.823, 5.732], [-2.544, 6.34, 5.739], [2.567, 2.72, 5.751], [0.004, 9.961, 5.76], [3.81, 5.418, 5.77], [-1.253, 9.055, 5.767], [-0.006, 2.703, 5.776], [1.273, 9.033, 5.786], [1.269, 8.091, 6.954], [0.034, 7.302, 7.009], [2.486, 7.26, 7.01], [-0.011, 3.625, 7.024], [-1.281, 4.48, 7.013], [-2.508, 7.276, 7.032], [2.582, 3.606, 7.064], [1.284, 0.924, 7.034], [1.268, 4.469, 7.05], [-0.003, 0.023, 7.075], [-1.233, 8.161, 7.057], [3.815, 4.538, 7.077], [-1.274, 5.621, 7.919], [1.262, 5.56, 8.054], [1.303, 1.954, 8.116], [2.465, 6.35, 8.244], [-2.46, 6.342, 8.25], [0.001, 6.227, 8.28], [2.56, 2.653, 8.279], [0.013, 10.073, 8.35], [3.683, 5.469, 8.404], [-1.189, 9.077, 8.419], [0.01, 2.626, 8.543], [-3.762, 6.066, 8.841], [0.034, 3.44, 10.11], [1.244, 7.28, 10.193], [2.818, 5.264, 10.244], [-1.152, 8.144, 10.294], [-0.005, 0.859, 10.352], [-1.326, 5.613, 10.361], [2.562, 2.776, 10.461], [-3.711, 6.07, 10.535], [1.146, 4.772, 10.782], [-1.45, 3.021, 10.949], [-2.746, 7.542, 11.033], [-0.155, 9.303, 11.158], [0.5, 5.697, 12.305], [-2.058, 3.879, 12.382], [-3.362, 8.395, 12.458], [-0.793, 10.216, 12.476], [0.35, 3.181, 12.711], [2.906, 4.983, 12.773], [-0.938, 7.688, 12.781], [-3.477, 5.899, 12.865], [-1.076, 5.204, 13.11], [1.478, 6.993, 13.12], [0.182, 0.713, 13.212], [2.714, 2.519, 13.202], [0.823, 7.9, 14.67], [-1.706, 6.108, 14.68], [-0.444, 1.6, 14.693], [2.098, 3.391, 14.685], [-3.161, 8.138, 15.058], [-0.607, 9.94, 15.035], [0.673, 5.419, 15.024], [-1.877, 3.621, 15.024], [-3.309, 5.636, 15.432], [-0.746, 7.437, 15.428], [0.522, 2.927, 15.429], [3.072, 4.747, 15.422], [-3.939, 6.52, 16.927], [-1.379, 8.333, 16.922], [-0.107, 3.826, 16.93], [2.454, 5.614, 16.93], [2.29, 3.128, 17.317], [-0.262, 1.332, 17.317], [1.026, 7.642, 17.307], [-1.532, 5.834, 17.307], [-2.987, 7.862, 17.671], [-0.404, 9.682, 17.671], [0.864, 5.157, 17.666], [-1.688, 3.356, 17.673]]}}], "run_times": ["structure search with the learned potential PET-MAD (252 atoms): 1,677 s on 16 vCPUs (AMD EPYC).", "r²SCAN relaxation in our DFT code (252 atoms): 1,808 s on 16 vCPUs (Intel Xeon).", "r²SCAN single point in our DFT code (252 atoms): 1,890 s on 16 vCPUs (Intel Xeon)."]}